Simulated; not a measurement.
{"formula": "Ce2Br5", "space_group": "P2_1/m", "property": "magnetic ground state among collinear orders", "method": {"name": "r²SCAN+U (U = 1 eV on Ce)", "program": "dft", "known_error": "On oxides and halides of Ce and uranium we have tested it on only two measured magnets, which are too few to give its error."}, "notes": ["The moments are spins alone, and a site's is that within a sphere whose radius is about 0.4 of its atom's shortest bond.", "A label such as Ce1 counts that element's sites, in the structure's order.", "In our tests on UO₂, CeO₂ and CeF₃, the gap in r²SCAN+U was about 1 to 3 eV too narrow (against the measured gaps in Chen and Kaltsoyannis, J. Phys. Chem. C 126, 11426, 2022; Lukens et al., Chemical Science, 2023; and Itoh et al., Journal of Luminescence, 2009)."], "caution": "Some of these results are doubtful; see the notes after them.", "structure": {"cell": {"a": 7.922, "b": 4.257, "c": 13.634, "beta": 90.73}, "sites": [["Ce", "2e", 0.0672, 0.25, 0.3388], ["Ce", "2e", 0.5719, 0.25, 0.8435], ["Br", "2e", 0.1524, 0.25, 0.5676], ["Br", "2e", 0.3091, 0.25, 0.0124], ["Br", "2e", 0.6572, 0.25, 0.6258], ["Br", "2e", 0.6661, 0.25, 0.2274], ["Br", "2e", 0.9535, 0.25, 0.8225]], "relaxed_in": "r²SCAN+U (U = 1 eV on Ce)", "starting_structure": "a calculated one from the Materials Project"}, "values": {"magnetic_order": "ferromagnetic", "kind_of_order_is_decided_in_this_method": false, "net_moment_μB_per_formula_unit": 3.0, "magnetisation_T": 0.15, "site_moments_μB": {"Ce1": 1.26, "Ce2": 1.23}, "list_of_orders": [{"order": "parallel spins", "energy_meV_per_magnetic_atom": 0}, {"order": "spins opposed in none of the Ce1–Ce1 pairs at 4.26 Å, none of the Ce2–Ce2 pairs at 4.92 Å, none of the Ce1–Ce1 pairs at 5.01 Å, all of the Ce1–Ce2 pairs at 5.99 Å and all at 6.01 Å", "energy_meV_per_magnetic_atom": 0.6}, {"order": "spins opposed in none of the Ce1–Ce1 pairs at 4.26 Å, none of the Ce2–Ce2 pairs at 4.92 Å, all of the Ce1–Ce1 pairs at 5.01 Å, all of the Ce1–Ce2 pairs at 5.99 Å and all at 6.01 Å", "energy_meV_per_magnetic_atom": 0.9}, {"order": "spins opposed in all of the Ce1–Ce1 pairs at 4.26 Å, half of the Ce2–Ce2 pairs at 4.92 Å, half of the Ce1–Ce1 pairs at 5.01 Å, none of the Ce1–Ce2 pairs at 5.99 Å and all at 6.01 Å", "energy_meV_per_magnetic_atom": 33}]}, "ground_state": {"method": "r²SCAN+U", "program": "dft", "energy_above_hull_meV_per_atom": 0}, "notes_on_the_results": {"notes": ["By their coarse meshes of k-points, the list's energies can be several meV off.", "The magnetic order is undecided, since the lowest states are too close to rank with confidence. One of them has opposed spins and no net moment, and the values are for another.", "This is the lowest state found from 24 collinear starts. The list's distances and energies, per Ce, are from rougher runs with fewer k-points, on the structure relaxed from parallel spins. With the two compared states relaxed and with the full k-points, the best other state (spins opposed in none of the Ce1–Ce1 pairs at 4.26 Å, none of Ce2–Ce2 at 4.92 Å, all of Ce1–Ce1 at 5.01 Å, none of Ce1–Ce2 at 5.99 Å and none at 6.01 Å) lies 0.2 meV per Ce higher. In the rougher runs, an opposed order at +0.9 meV per Ce has a gap in r²SCAN+U that is 0.06 eV wider than parallel spins'. The list leaves out further states, from +1.2 up.", "An order of the f orbitals shifts atoms by up to 0.03 Å, which is averaged out in the structure that is given. Before that averaging, Ce1 has 8 Br at 3.02 to 3.50 Å.", "The electrons with a U may settle in several states, and this is the lowest that a search found in this cell. The orbitals with a U have less symmetry than the starting structure, and the atoms were free to follow. The moment on Ce is the spin alone, without the orbital moment, which opposes the spin and is usually larger. A run that starts from free atoms' orbitals, with high parallel spins, ends instead in another insulating state. That lies 10 meV per atom above the lowest state that a search of the orbitals finds, with both on a starting guess that a learned potential had relaxed and DFT hadn't."]}}